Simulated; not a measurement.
{"step": "(CH3)3CNH2* → CH3C(CH2)(CH3)NH2* + H*", "covered_by": "(Cp)*, 3 in the cell, or 1.9 a nm²", "abbreviations": {"Cp": "cyclopentadienyl, C5H5"}, "face": "Rh(111)", "about": "Part of a network of reactions for the thermal atomic layer deposition of Rh on itself. The slab was cut from the crystal at rev-vdW-DF2's lattice (a = 3.811 Å), and is 6.6 Å thick, with its lowest 50% of atoms held. In rev-vdW-DF2's tests of this slab with Cl, CO and an adatom, a finer k-mesh than the energies' moved an energy of adsorption by up to 0.01 eV (0.6%), a wider cell (where the site was the same) by 0.04 eV (2.1%), and more held layers by 0.06 eV (3.0%), where the percentages are of those energies' mean size. The clean slab has no moment in rev-vdW-DF2, but r²SCAN+rVV10 has a magnetic state that is 3 meV an atom lower, which isn't used.", "method": "Plane-wave PAW DFT in our DFT code. rev-vdW-DF2 made the structures and vibrations, from starts that learned potentials proposed, and r²SCAN+rVV10, optB88-vdW and RPBE are single points on those structures. optB88-vdW is close kin to rev-vdW-DF2, so their agreement shows little. RPBE has no dispersion, so it binds large fragments too weakly, to the slab and to each other. A star marks what is adsorbed. Energies are electronic, with no zero-point energy unless they say so. PET-MAD ran with D3 dispersion. The slab is Rh100, with its lowest 50 atoms held, in a cell of 1.57 nm² by 25 Å, with a dipole correction. Its k-mesh is 2×2 shifted for structures and 3×3 for energies, which are extrapolated from a Gaussian smearing of 0.2 eV. Each energy had a search for lower electronic states. rev-vdW-DF2's also tested for a magnet, and the other methods have spin only where it found one. In a bond or a structure the slab's atoms are marked (s) and the layer's (l), and z is from the slab's highest atom under the layer alone. Atoms count as bonded within 1.22 times the sum of their covalent radii plus 0.1 Å, and hollows of different stacking aren't told apart. Wavenumbers are with the slab held still, so by the reduced mass the stretch of a bond to one of its atoms is too low, by up to about half where that atom is much the lighter. The layer is held still too, so the stretch of a heavy atom's bond to one of its light atoms can be several times too low. The layer's copies are spectators, and whatever the equation names is added to them. Every structure has that same count, which stay whole on the slab but are arranged anew, and its energy is taken against the layer alone, as its own search arranged it, which needn't be the lowest way. What is added can squeeze the spectators into the rest of a small cell, which can cost more than on a wide face at this coverage. Only a metal atom that is added, bare or in a complex, may bond to spectators, and not if one of its ligands is their like. Any other bond to one counts as another species, and so as another step. Whether such a layer would form, or last at a process's temperature, isn't tested here. Each reactant and product is at its lowest found, in a cell of its own with the whole layer.", "the_layer_alone_in_rev-vdW-DF2": {"copies_by_their_bonds": {"C to 1 Rh (×5)": 3}}, "search": "The learned potential PET-MAD began 18 scans and 40 guesses with the bonds half made, tried tops in 64 further arrangements of the spectators, and refined the lowest. DFT tried 3 of its lowest paths, and a lower one may exist. Moves between sites, of the spectators too, are taken to be faster than the step.", "known_errors": ["Against 15 barriers of small molecules on Ru, Rh, Ir and NiAl, derived from measurements (three are those of functionals that match molecular beams, one of them RPBE), the mean absolute error was 0.41 eV (46% of the mean size) in rev-vdW-DF2, 0.50 (55%) in r²SCAN+rVV10, 0.35 (39%) in optB88-vdW and 0.16 (18%) in RPBE. On average rev-vdW-DF2 put the 7 from the gas 0.56 eV (77%) too low, the 5 splittings on the surface 0.29 eV (31%) too low and the 3 recombinations 0.28 eV (22%) too high. In rev-vdW-DF2, 29 differences between them of over 0.2 eV (0.87 on average) were 58% off, and 86% had the right sign. So rev-vdW-DF2 missed our pass mark (0.2 eV and 25%, with differences under 50% off and 85% right in sign). RPBE met it. Trends between faces are barely tested. No measured case had a halogen, a precursor or a large ligand, or was on Mo or a silicide.", "That check is of clean faces. Among spectators only two values were checked, water's binding among O on Ru and CO's barrier to burning among O on Rh (with 0.44 of a layer, against the measured 0.5), and the mean absolute error was 0.18 eV (20% of the mean size) in rev-vdW-DF2, 0.33 (37%) in r²SCAN+rVV10, 0.18 (21%) in optB88-vdW and 0.27 (30%) in RPBE. These are too few for a pass.", "A lower arrangement may exist. A fragment that is no step's reactant has seldom had such a start.", "Of 161 random states and tops on covered faces, a search twice as long from another seed found one lower by over 0.1 eV for 29 (18%), by 1.12 eV at most, and only a higher one for 25. It found one for 1 of the 2 that had none.", "In 14 random cases with no spin in the narrower cells, VASP's r²SCAN+rVV10 gave the saddles' heights over their two ends within 0.008 eV of this program's on average (1.0% of their mean size), and 0.04 eV at worst."], "outcome": "The top is a saddle that was converged on DFT's forces, with a negative curvature along its mode. DFT relaxations from its two sides gave the structures before and after it. Those could stop at 0.05 eV/Å, so either may be a shelf and no true minimum.", "top_above_the_reactants_eV": {"covered": {"rev-vdW-DF2": 0.78, "r²SCAN+rVV10": 0.74, "optB88-vdW": 0.9, "RPBE": 1.09, "range": "0.35 eV, 40% of their mean size (0.16 eV without RPBE)"}, "clean": {"rev-vdW-DF2": 0.64, "r²SCAN+rVV10": 0.6, "optB88-vdW": 0.75, "RPBE": 0.92}}, "top_above_the_free_molecule_eV": {"covered": {"rev-vdW-DF2": -0.46, "r²SCAN+rVV10": -0.7, "optB88-vdW": -0.46, "RPBE": 1.19, "range": "1.89 eV, 269% of their mean size (0.24 eV without RPBE)", "signs": "differ, but only by RPBE's"}, "clean": {"rev-vdW-DF2": -0.8, "r²SCAN+rVV10": -1.06, "optB88-vdW": -0.75, "RPBE": 0.6}}, "rise_of_the_top_from_the_clean_face_eV": {"rev-vdW-DF2": 0.33, "r²SCAN+rVV10": 0.36, "optB88-vdW": 0.3, "RPBE": 0.59, "range": "0.29 eV, 73% of their mean size (0.06 eV without RPBE)", "signs": "agree"}, "rates": {"about": "By transition-state theory, at kT/h over the highest in free energy of the top and the two sides, with no tunnelling, diffusion or count of equivalent paths. Where two fragments meet, a constant is per site, and is to be multiplied by both coverages. The adsorbate's atoms vibrate harmonically on a rigid slab, with imaginary modes and those under 50 cm⁻¹ raised to that, which understates the entropy of what is loosely bound. They leave out the layer's own vibrations and the entropy of its arrangements. The products apart have no energy here, so no rise to them is counted.", "°C": [200, 300, 400], "forward": {"rev-vdW-DF2_zero_point_change_to_the_top_eV": -0.16, "rev-vdW-DF2_prefactor_over_the_top_at_300_°C_per_s": "1.0e+12", "log10_rate_constant_per_s": {"rev-vdW-DF2": [5.3, 6.5, 7.4], "r²SCAN+rVV10": [5.7, 6.9, 7.7], "optB88-vdW": [4.1, 5.5, 6.5], "RPBE": [2.1, 3.9, 5.1], "range": [3.6, 3.0, 2.6], "range_without_RPBE": [1.6, 1.4, 1.2]}}, "from_the_gas": {"about": "Of an ideal gas that is trapped at every collision, and then either leaves or takes this step, on 15 sites a nm². It assumes a free way to where the path begins, which may be a ready hole in the layer, so the real chance may be orders of magnitude lower.", "collisions_per_site_and_s_at_10_Pa": [9400.0, 8600.0, 7900.0], "log10_chance_per_collision_if_the_way_in_is_free": {"rev-vdW-DF2": [-0.1, -0.4, -0.8], "r²SCAN+rVV10": [0.0, 0.0, 0.0], "optB88-vdW": [-0.1, -0.4, -0.9], "RPBE": [-16.8, -14.7, -13.1], "range": [16.8, 14.7, 13.1], "range_without_RPBE": [0.1, 0.4, 0.9]}}}, "in_rev-vdW-DF2": {"apart": {"(CH3)3CNH2*": "N to 1 Rh", "H*": "H to 3 Rh"}, "along_the_path": {"before": {"eV_against_the_top_on_the_structures_mesh": -0.75, "parting_C1–H3_Å": 1.11, "bonded": "N to 1 Rh"}, "top": {"eV_against_the_top_on_the_structures_mesh": 0.0, "parting_C1–H3_Å": 1.52, "bonded": "C to 1 Rh; H to 1 Rh; N to 1 Rh"}, "after": {"eV_against_the_top_on_the_structures_mesh": -0.51, "parting_C1–H3_Å": 2.45, "bonded": "C to 1 Rh; H to 3 Rh; N to 1 Rh"}}, "at_the_top": {"bonds_to_the_slab_Å": {"C1–Rh(s)": [2.25], "H3–Rh(s)": [1.67], "N14–Rh(s)": [2.15]}, "own_bonds_Å": {"C1–C5": 1.53, "C5–C6": 1.54, "C5–C10": 1.53, "C5–N14": 1.5}, "bader_charge_e": 0.03, "bader_charges_e": {"C1": -0.13, "C5": 0.33, "C6": 0.01, "C10": -0.0, "N14": -0.94}, "work_function_eV": {"the_layer_alone": 4.02, "with_it": 3.55}, "wavenumbers_cm-1": "937i 67 95 98 138 203 221 242 291 348 357 409 417 510 569 589 733 763 894 900 923 970 996 1038 1073 1090 1161 1212 1293 1344 1363 1384 1411 1424 1441 1446 1551 1661 2839 2923 2926 2954 2986 2992 3000 3008 3258 3357", "to_the_nearest_spectators_Å": ["H4–H(l) 2.16", "H2–H(l) 2.48", "H12–H(l) 2.52"], "structure_Å": "C1 0.00 0.00 2.20; H2 0.79 0.77 2.22; H3 -0.88 -0.61 1.12; H4 -0.87 0.41 2.74; C5 0.48 -1.28 2.91; C6 1.14 -0.89 4.24; H7 1.99 -0.22 4.08; H8 0.41 -0.37 4.89; H9 1.49 -1.79 4.78; C10 -0.66 -2.27 3.16; H11 -1.13 -2.59 2.21; H12 -1.43 -1.80 3.80; H13 -0.28 -3.17 3.67; N14 1.51 -1.95 2.05; H15 1.70 -2.90 2.40; H16 2.40 -1.44 2.11; Rh(s) -0.01 0.24 -0.04; Rh(s) 1.32 -2.11 -0.09; H(l) -0.96 2.55 2.49; H(l) 2.55 2.51 2.39; H(l) -3.32 -0.92 2.39"}}, "notes": ["Some of the clean face's values are from a cell of another width.", "In RPBE the reactant lies above the free molecule at this structure, so barriers and rates from that state mean little there."], "doubts": ["The barrier to getting through the layer from the gas has no estimate here, and may be what limits this step."], "run_times": ["a search for a fragment's layers with the learned potential PET-MAD (160 atoms): 1,438 s on 16 vCPUs (AMD EPYC).", "anneals by molecular dynamics, and relaxations with a learned potential, and not DFT (130 atoms): 100 s on one shared H100.", "relaxations with a learned potential, and not DFT (130 atoms): 1 s on one shared H100.", "rev-vdW-DF2 relaxation of a slab in our DFT code, 4 runs (130 atoms): 118 to 147 s each on 16 vCPUs (AMD EPYC).", "rev-vdW-DF2 single point on a slab in our DFT code, with a search for lower electronic states, 3 runs (130 to 146 atoms): 117 to 914 s each on 16 vCPUs (AMD EPYC).", "a search for a fragment's poses with the learned potential PET-MAD (116 atoms): 995 s on 16 vCPUs (Intel Xeon).", "a search for a step's saddles with the learned potential PET-MAD, 2 runs (116 to 146 atoms): 1,296 to 1,734 s each on 16 vCPUs (AMD EPYC).", "a search for a fragment's poses among spectators with the learned potential PET-MAD (146 atoms): 829 s on 16 vCPUs (Intel Xeon).", "rev-vdW-DF2 search for a saddle and its ends in our DFT code, with the learned potential PET-MAD choosing the steps (146 atoms): 2,616 s on 16 vCPUs (Intel Xeon).", "r²SCAN+rVV10 single point on a slab in our DFT code, with a search for lower electronic states, 2 runs (130 to 146 atoms): 287 to 538 s each on 16 vCPUs (AMD EPYC).", "optB88-vdW single point on a slab in our DFT code, with a search for lower electronic states, 2 runs (130 to 146 atoms): 89 to 367 s each on 16 vCPUs (AMD EPYC, Intel Xeon).", "RPBE single point on a slab in our DFT code, with a search for lower electronic states, 2 runs (130 to 146 atoms): 79 to 115 s each on 16 vCPUs (AMD EPYC).", "rev-vdW-DF2 force constants of an adsorbate by finite differences in our DFT code, 3 runs (146 atoms): 1,170 to 2,518 s each on 16 vCPUs (AMD EPYC, Intel Xeon)."]}